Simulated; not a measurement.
{"series": "Ions by the loss of OMe from Hf(MeCp)ₙMe(OMe), in the gas", "what_changes": "the number of MeCp ligands, n", "about": "These values are gathered from the members' own records, and the series may have further members that aren't given here. A pair of members is compared in the methods that have both. The methods disagree on it if two put it in opposite orders, each by more than any stated margin, and it's otherwise too close to tell if one is within that margin. Signs are counted likewise. A percentage is null where the mean size is within the margin. Agreement between methods doesn't show that they're right.", "quantities": [{"quantity": "the threshold at 0 K of dissociative attachment, with the electron on what is lost, in eV", "methods_and_checks": ["A threshold is the least energy that an electron has to bring for the parts at rest, with no barrier or resonance calculated, and a negative one means that the step gives out energy. Single points in PySCF, in a triple-zeta basis with diffuse functions (quadruple zeta for CCSD(T)), on ωB97X-D3(BJ) structures, with a shared spin–orbit shift and, unless the value is vertical, zero-point energy. A member may never have been made. Each ion has the lowest form that any start reached. Other isomers weren't searched for, and may lie lower. Thresholds of attachment aren't checked against measurements."], "members": [{"member": "e⁻ + HfMe(OMe) → HfMe + OCH3⁻", "ωB97M-V": 3.65, "PBE0-D3(BJ)": 3.6, "r²SCAN-D4": 3.47, "B2GP-PLYP-D3(BJ)": 3.79, "CCSD(T)": 3.75}, {"member": "e⁻ + Hf(MeCp)Me(OMe) → Hf(MeCp)Me + OCH3⁻", "note": "In ωB97M-V, Hf(MeCp)Me is a mixture of spins (⟨S²⟩ is 0.40, against 0.00 for a pure singlet), and no energy is corrected for that.", "ωB97M-V": 3.7, "PBE0-D3(BJ)": 3.76, "r²SCAN-D4": 3.83, "B2GP-PLYP-D3(BJ)": 3.89}, {"member": "e⁻ + Hf(MeCp)2Me(OMe) → Hf(MeCp)2Me + OCH3⁻", "ωB97M-V": 3.16, "PBE0-D3(BJ)": 3.02, "r²SCAN-D4": 3.04, "B2GP-PLYP-D3(BJ)": 3.24}], "agreement": {"margin": 0.05, "all methods": {"on_each_member's_sign": {"agree": 3, "disagree": 0}, "on_each_pair's_order": {"agree": 2, "disagree": 0, "too_close_to_tell": 1}}, "PBE0-D3(BJ) against ωB97M-V": {"on_each_member's_sign": {"agree": 3, "disagree": 0}, "on_each_pair's_order": {"agree": 2, "disagree": 0, "too_close_to_tell": 1}, "mean_difference": -0.0433, "mean_absolute_difference_as_percent_of_the_mean_size": 2.4, "mean_absolute_difference_in_changes_between_members_as_percent_of_their_mean_size": 37.0}, "r²SCAN-D4 against ωB97M-V": {"on_each_member's_sign": {"agree": 3, "disagree": 0}, "on_each_pair's_order": {"agree": 2, "disagree": 0, "too_close_to_tell": 1}, "mean_difference": -0.0567, "mean_absolute_difference_as_percent_of_the_mean_size": 4.1, "mean_absolute_difference_in_changes_between_members_as_percent_of_their_mean_size": 57.4}, "B2GP-PLYP-D3(BJ) against ωB97M-V": {"on_each_member's_sign": {"agree": 3, "disagree": 0}, "on_each_pair's_order": {"agree": 2, "disagree": 0, "too_close_to_tell": 1}, "mean_difference": 0.137, "mean_absolute_difference_as_percent_of_the_mean_size": 3.9, "mean_absolute_difference_in_changes_between_members_as_percent_of_their_mean_size": 20.4}}}, {"quantity": "the threshold at 0 K of dissociative ionisation, in eV", "methods_and_checks": ["A threshold is the least energy that an electron has to bring for the parts at rest, with no barrier or resonance calculated, and a negative one means that the step gives out energy. Single points in PySCF, in a triple-zeta basis with diffuse functions (quadruple zeta for CCSD(T)), on ωB97X-D3(BJ) structures, with a shared spin–orbit shift and, unless the value is vertical, zero-point energy. A member may never have been made. Each ion has the lowest form that any start reached. Other isomers weren't searched for, and may lie lower. The check that follows covers only the members that are marked as within it. On 16 measured thresholds of dissociative ionisation (of halomethanes, three hydrides and three carbonyls), ωB97M-V is off by a mean of 0.25 eV (2.1%), which passes the limit of 3% that was set beforehand, as do its trends."], "members": [{"member": "e⁻ + HfMe(OMe) → HfMe⁺ + OCH3 + 2 e⁻", "note": "In ωB97M-V, HfMe⁺ is a mixture of spins (⟨S²⟩ is 0.33, against 0.00 for a pure singlet), and no energy is corrected for that.", "ωB97M-V": 11.48, "PBE0-D3(BJ)": 11.32, "r²SCAN-D4": 11.16, "B2GP-PLYP-D3(BJ)": 11.66, "CCSD(T)": 11.76}, {"member": "e⁻ + Hf(MeCp)Me(OMe) → Hf(MeCp)Me⁺ + OCH3 + 2 e⁻", "ωB97M-V": 11.13, "PBE0-D3(BJ)": 10.91, "r²SCAN-D4": 11.0, "B2GP-PLYP-D3(BJ)": 11.22}, {"member": "e⁻ + Hf(MeCp)2Me(OMe) → Hf(MeCp)2Me⁺ + OCH3 + 2 e⁻", "ωB97M-V": 10.03, "PBE0-D3(BJ)": 9.83, "r²SCAN-D4": 9.97, "B2GP-PLYP-D3(BJ)": 10.14}], "agreement": {"margin": 0.05, "all methods": {"on_each_member's_sign": {"agree": 3, "disagree": 0}, "on_each_pair's_order": {"agree": 3, "disagree": 0}}, "PBE0-D3(BJ) against ωB97M-V": {"on_each_member's_sign": {"agree": 3, "disagree": 0}, "on_each_pair's_order": {"agree": 3, "disagree": 0}, "mean_difference": -0.193, "mean_absolute_difference_as_percent_of_the_mean_size": 1.8, "mean_absolute_difference_in_changes_between_members_as_percent_of_their_mean_size": 4.1}, "r²SCAN-D4 against ωB97M-V": {"on_each_member's_sign": {"agree": 3, "disagree": 0}, "on_each_pair's_order": {"agree": 3, "disagree": 0}, "mean_difference": -0.17, "mean_absolute_difference_as_percent_of_the_mean_size": 1.6, "mean_absolute_difference_in_changes_between_members_as_percent_of_their_mean_size": 17.9}, "B2GP-PLYP-D3(BJ) against ωB97M-V": {"on_each_member's_sign": {"agree": 3, "disagree": 0}, "on_each_pair's_order": {"agree": 3, "disagree": 0}, "mean_difference": 0.127, "mean_absolute_difference_as_percent_of_the_mean_size": 1.2, "mean_absolute_difference_in_changes_between_members_as_percent_of_their_mean_size": 6.2}}}, {"quantity": "the threshold at 0 K of dissociative attachment, with the electron on what remains, in eV", "methods_and_checks": ["A threshold is the least energy that an electron has to bring for the parts at rest, with no barrier or resonance calculated, and a negative one means that the step gives out energy. Single points in PySCF, in a triple-zeta basis with diffuse functions (quadruple zeta for CCSD(T)), on ωB97X-D3(BJ) structures, with a shared spin–orbit shift and, unless the value is vertical, zero-point energy. A member may never have been made. Each ion has the lowest form that any start reached. Other isomers weren't searched for, and may lie lower. Thresholds of attachment aren't checked against measurements."], "members": [{"member": "e⁻ + HfMe(OMe) → HfMe⁻ + OCH3", "ωB97M-V": 5.13, "PBE0-D3(BJ)": 4.77, "r²SCAN-D4": 4.57, "B2GP-PLYP-D3(BJ)": 5.26, "CCSD(T)": 5.17}, {"member": "e⁻ + Hf(MeCp)Me(OMe) → Hf(MeCp)Me⁻ + OCH3", "note": "In the reference determinant of B2GP-PLYP-D3(BJ), Hf(MeCp)Me⁻ is a mixture of spins (⟨S²⟩ is 0.97, against 0.75 for a pure doublet), which makes B2GP-PLYP-D3(BJ) less sure.", "ωB97M-V": 4.82, "PBE0-D3(BJ)": 4.73, "r²SCAN-D4": 4.76, "B2GP-PLYP-D3(BJ)": 4.97}, {"member": "e⁻ + Hf(MeCp)2Me(OMe) → Hf(MeCp)2Me⁻ + OCH3", "ωB97M-V": 4.49, "PBE0-D3(BJ)": 4.25, "r²SCAN-D4": 4.23, "B2GP-PLYP-D3(BJ)": 4.48}], "agreement": {"margin": 0.05, "all methods": {"on_each_member's_sign": {"agree": 3, "disagree": 0}, "on_each_pair's_order": {"agree": 2, "disagree": 1}}, "PBE0-D3(BJ) against ωB97M-V": {"on_each_member's_sign": {"agree": 3, "disagree": 0}, "on_each_pair's_order": {"agree": 2, "disagree": 0, "too_close_to_tell": 1}, "mean_difference": -0.23, "mean_absolute_difference_as_percent_of_the_mean_size": 4.8, "mean_absolute_difference_in_changes_between_members_as_percent_of_their_mean_size": 42.2}, "r²SCAN-D4 against ωB97M-V": {"on_each_member's_sign": {"agree": 3, "disagree": 0}, "on_each_pair's_order": {"agree": 2, "disagree": 1}, "mean_difference": -0.293, "mean_absolute_difference_as_percent_of_the_mean_size": 6.1, "mean_absolute_difference_in_changes_between_members_as_percent_of_their_mean_size": 78.1}, "B2GP-PLYP-D3(BJ) against ωB97M-V": {"on_each_member's_sign": {"agree": 3, "disagree": 0}, "on_each_pair's_order": {"agree": 3, "disagree": 0}, "mean_difference": 0.09, "mean_absolute_difference_as_percent_of_the_mean_size": 2.0, "mean_absolute_difference_in_changes_between_members_as_percent_of_their_mean_size": 25.0}}}]}